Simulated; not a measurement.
{"formula": "Y2SbO2", "space_group": "I4/mmm", "property": "optical response and colour of a metal", "method": {"name": "r²SCAN", "program": "dft", "known_error": "In our tests on 21 metals, its reflectance near 633 nm missed the measured one by 4 percentage points in the median, but by 19 to 28 in copper, TiN and AuAl₂, and in an earlier test by 38 in VN."}, "notes": ["The spectrum is that of independent particles, without local fields or spin–orbit coupling. The free electrons' damping isn't calculated, but taken as 0.1 eV. The transitions between bands are smeared by 0.1 eV, and their lifetimes, which would smooth peaks and dips, are left out.", "The lowest plasmon is taken as the first energy at which ε₁ rises through zero with an ε₂ under 2, or under 5 if that zero is sharp. The strongest peak of energy loss can lie far higher."], "values": {"unscreened_plasma_energy_of_free_electrons_eV": 4.77, "least_unscreened_plasma_energy_over_polarisations_eV": 0.31, "polarisation_of_plasmon_and_onset": "across c", "lowest_plasmon_eV": 2.3, "interband_onset_eV": null, "width_of_clear_window_above_plasmon_eV": 0.62, "reflectance_percent": {"450 nm": 14, "550 nm": 37, "633 nm": 64, "650 nm": 65}, "permittivity_at_633_nm": {"ε1": 0.36, "ε2": 0.38}, "dip_in_reflectance": {"wavelength_nm": 510, "reflectance_percent": 8}, "interband_ε2": {"0.5 eV": 0.94, "0.75 eV": 0.26, "1 eV": 0.1, "1.25 eV": 0.05, "1.5 eV": 0.06, "2 eV": 0.07, "3 eV": 1.1, "5 eV": 9.5}, "colour_CIELAB": {"L*": 67, "a*": 30, "b*": 41, "C*": 51}, "sunlight_absorbed_by_an_opaque_piece_percent": 46, "daylight_through_a_10_nm_film_percent": 86, "width_of_hyperbolic_range_eV": 1.95, "absorption_of_a_small_sphere_in_water_um2_per_um3": {"400 to 700 nm": 26, "700 to 1350 nm": 3.8}, "mean_interband_ε2_from_800_to_2500_nm": 0.19}, "structure": {"cell": {"a": 3.841, "c": 13.294}, "sites": [["Y", "4e", 0, 0, 0.3336], ["Sb", "2a", 0, 0, 0], ["O", "4d", 0, 0.5, 0.25]], "relaxed_in": "r²SCAN", "starting_structure": "a calculated one from the Alexandria database"}, "ground_state": {"method": "r²SCAN", "program": "dft", "energy_above_hull_meV_per_atom": 0, "magnetic_order": "none"}, "notes_on_the_results": {"notes": ["A reflectance is a flat surface's at normal incidence, and the colour is that of its mirror reflection in daylight. They and ε are means over polarisations. The film is free-standing, and the sunlight is AM1.5G. The sphere is far smaller than the wavelength, and a value for a range is a mean over photon energy. The dip is the lowest clear local minimum from 390 to 750 nm, and its place is only rough.", "The crystal is so anisotropic that the film is calculated from the whole tensor of ε, and not from its mean. The film's value is the daylight that passes through flat grains which are much wider than the wavelength, averaged over all their orientations, for unpolarised light that falls face on. A single crystal 10 nm thick would pass 77 to 95%, depending on its orientation. A film whose grains are far smaller than its thickness would pass 85%, by Bruggeman's effective medium. We haven't tested either model of the grains against a measured film, and grains of a size between them can give a value outside both.", "The free electrons' plasma energy is 4.77 eV (5.8 across c and 0.3 along c). The plasmon is given for light polarised across c, where the crystal conducts best. With the transitions between bands, the lowest plasmon lies at 2.30 eV, where that polarisation's ε₁ rises through zero and ε₂, with the free electrons' part, is 0.36. By axis, the lowest plasmons are: 2.30 eV across c and 7.88 eV along c.", "Up to 8 eV, the mean ε₂ of the transitions between bands has a local peak of 10 at 4.8 eV. For light polarised across c, the ε₂ of the transitions between bands is already over 1 at 0.3 eV, the lowest energy that is looked at, so no onset is given. But it falls under 1 higher up. Counting only energies below 5 eV, it stays there longest from 0.56 eV, and that stretch ends at 2.91 eV. It stays under 1 from the plasmon up to 2.91 eV, which is a clear window of 0.62 eV.", "At 633 nm, by axis, ε is −3.0 + 0.54i across c and 7.0 + 0.05i along c. Depending on the polarisation, it reflects 86% across c and 20% along c, a contrast of 65 points by the unrounded values.", "Between 0.5 and 5 eV, a small sphere of it in water absorbs with its most prominent peak at 1.91 eV, where its cross-section for each volume is 237 μm² per μm³ and ε is −3.5 + 0.58i for the polarisation that absorbs most. The sphere's plasmon needs ε₁ near −3.5 and a small ε₂.", "From 0.3 eV, the lowest energy that is looked at, to 2.25 eV the crystal is hyperbolic: ε₁ is negative for one polarisation and positive for another, and in both larger in size than ε₂. The loss matters least at 1.36 eV, where ε is −13 + 1.4i across c and 6.6 + 0.01i along c. Its upper end is set by the negative ε₁, and just beyond it ε is −0.30 + 0.37i across c."]}, "run_times": {"this_property": ["r²SCAN single point with independent-particle optics (5 atoms, 576 k-points, 39 empty bands): 6.9 min on 4 vCPUs (AMD EPYC)."]}}